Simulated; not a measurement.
{"formula": "MgMnAs2O7", "space_group": "P2_1/c", "property": "altermagnetism and spin splitting", "method": {"name": "r²SCAN+U (U = 1.7 eV on Mn)", "program": "dft", "known_error": "Its classing of a given order agreed with a second analysis for all 137 antiferromagnets in our tests, and r²SCAN overstated the largest splitting by 40% in the one metal that we set against photoemission (Yang et al., arXiv:2405.12575)."}, "notes": ["These values belong to the calculated collinear order, which may well not be the real one, and another order would have others.", "The remaining notes are on the crystal's structure and ground state.", "In our tests on oxides of divalent Mn or Ni, the gap in r²SCAN with a U was mostly too narrow, by up to 1.8 eV.", "r²SCAN+U can choose the wrong magnetic order, or give one to a crystal that really has none."], "structure": {"cell": {"a": 7.269, "b": 8.67, "c": 9.561, "beta": 116.77}, "sites": [["Mg", "4e", 0.2413, 0.0632, 0.122], ["Mn", "4e", 0.2587, 0.0556, 0.6253], ["As", "4e", 0.0225, 0.7387, 0.7151], ["As", "4e", 0.4793, 0.7449, 0.0393], ["O", "4e", 0.0048, 0.5814, 0.6087], ["O", "4e", 0.0354, 0.5985, 0.126], ["O", "4e", 0.1462, 0.2472, 0.71], ["O", "4e", 0.2486, 0.6964, 0.8807], ["O", "4e", 0.3561, 0.2461, 0.0393], ["O", "4e", 0.4571, 0.5921, 0.6226], ["O", "4e", 0.4933, 0.0876, 0.3507]], "relaxed_in": "r²SCAN+U (U = 1.7 eV on Mn)", "starting_structure": "a calculated one from the Alexandria database"}, "values": {"is_altermagnet": true, "largest_spin_moment_within_a_sphere_μB": 4.21, "wave_type": "d", "mean_splitting_in_the_top_1_eV_of_filled_states_eV": 0.003, "mean_splitting_in_the_bottom_1_eV_of_empty_states_eV": 0.003, "largest_splitting_in_those_filled_states_eV": 0.025, "is_clearly_below_other_sorts_of_order": false, "best_other_order_less_best_altermagnet_meV_per_magnetic_atom": null}, "ground_state": {"method": "r²SCAN+U", "program": "dft", "energy_above_hull_meV_per_atom": 0, "magnetic_order": "antiferromagnetic"}, "notes_on_the_results": {"notes": ["In the calculated order, spins are parallel out to 5.15 Å, and opposed in all of the Mn–Mn pairs at 5.41 Å and in all at 5.85 Å. The real crystal's pattern can be another.", "It is an altermagnet, of d-wave type. No translation or inversion takes one spin's atoms to the other's, but a twofold screw rotation does. So the two spins' bands are split, with a sign that changes across two surfaces through Γ. Of the orders that were searched, the best that isn't an altermagnet came out no higher than it. That compares the best order of each sort on the structure and k-points of the search's rougher runs, and so leaves out what each gains by relaxing. An order that alternates from cell to cell is no altermagnet. For each of the 7 distinct ways to double the cell, the one that is most like this order was also run, with no atom moved from this order's own relaxed structure. The lowest of those, which alternates across the (1 1 −1) planes, lies 0.7 meV per Mn higher.", "The splittings leave out spin–orbit coupling, and are between each band and the same band of the other spin at its k-point. A mean splitting is over a mesh of 251 k-points that is skewed to keep off the planes where symmetry allows no splitting. The largest splitting found in the top 1 eV of the filled states is 0.025 eV, between −1.01 and −0.99 eV from the valence top, at a point near k = (0.17, 0.25, −0.33). Bands are paired in order of energy, which understates a splitting where they cross. Here k is in the reciprocal axes of the conventional cell."]}, "run_times": {"this_property": ["r²SCAN+U single point with band energies (44 atoms, 72 k-points, bands at 125 k-points, spin-polarised): 1.7 min on 16 vCPUs (AMD EPYC).", "r²SCAN+U single point, 8 runs (spin-polarised): from 25 s (44 atoms, 48 k-points) to 2.3 min (88 atoms, 24 k-points) on 16 vCPUs, summing to 7.6 min.", "Together these used 2.5 vCPU-hours."]}}